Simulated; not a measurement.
{"formula": "Li6VCl8", "space_group": "Fm-3m", "property": "altermagnetism and spin splitting", "method": {"name": "r²SCAN+U (U = 1 eV on V)", "program": "dft", "known_error": "Its classing of a given order agreed with a second analysis for all 137 antiferromagnets in our tests, so it is as sure as the calculated order and structure."}, "notes": ["The remaining notes are on the crystal's structure and ground state.", "In our tests on five chlorides and bromides, the gap in r²SCAN with a U was up to 1.5 eV too narrow.", "r²SCAN+U can choose the wrong magnetic order, or give one to a crystal that really has none."], "structure": {"cell": {"a": 10.26}, "sites": [["Li", "24d", 0, 0.25, 0.25], ["V", "4a", 0, 0, 0], ["Cl", "8c", 0.25, 0.25, 0.25], ["Cl", "24e", 0.2429, 0, 0]], "relaxed_in": "r²SCAN+U (U = 1 eV on V)", "starting_structure": "a measured one from the Crystallography Open Database"}, "values": {"is_altermagnet": false, "largest_spin_moment_within_a_sphere_μB": 2.49}, "ground_state": {"method": "r²SCAN+U", "program": "dft", "energy_above_hull_meV_per_atom": 0, "magnetic_order": "antiferromagnetic"}, "notes_on_the_results": {"notes": ["In the calculated order, spins are opposed in 2/3 of the V–V pairs at 7.26 Å and in none at 10.26 Å. The real crystal's pattern can be another.", "It isn't an altermagnet, since a translation takes one spin's atoms to the other's, which makes the two spins' bands the same at every k-point. None of the orders that were searched is one.", "The remaining notes are on the crystal's structure and ground state.", "The spins lie 7.3 Å or more apart and hardly couple, so they would be paramagnetic at all but the lowest temperatures."]}}